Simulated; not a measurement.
{"formula": "La2Ni4As3P", "space_group": "P-4m2", "property": "orbital make-up of the electronic states", "method": {"name": "r²SCAN, with Löwdin's projections of the states", "program": "our DFT code", "known_error": "In our tests on 61 crystals, our DFT code and VASP agreed within 0.05 eV on a centre and 1 point on a share nine times in ten, but another choice of orbitals often changes a share by 10 to 60% of itself, and typically moves a centre by 0.1 eV, or by 0.3 for an early metal's d and 0.7 for a metal's p."}, "notes": ["Our DFT code projects the states on free atoms' orbitals, made orthogonal by Löwdin's method, and our own script averages over energy, so counts and shares are approximate.", "A shell's centre is the mean energy of the middle 80% of its filled states, over all its element's atoms, and its marks are the means around their 10% and 90% points. Its count includes its share of the bonds, so a formally empty shell has one too.", "Energies are from the Fermi level, and states are counted down to −12 eV, or −17 for La 5d, As 4s, As 4p and P 3p. A shell may have gaps between its marks, so its centre is a mean and needn't be a level. Weight in a distant band can pull a mark far out, and the centre too.", "Densities of states are of both spins, and are converged to about 5%, except beside narrow peaks and in dips. Those at the Fermi level are averaged over about 0.1 eV, so beside a steep edge they take in its tail.", "The rest of the states lies in shells that aren't named, such as most elements' outer s, or in no orbital, as between the atoms. Most metals' empty p shells aren't projected on, so their neighbours' counts and shares take in part of that weight.", "The d shell of La is wide enough to take in part of the neighbours' states, so its weight in the filled states and at the Fermi level can be too high.", "The f shell of La is empty in the free atom, so its count is mixed in from other states, and its weight in the filled states and at the Fermi level depends much on the projection."], "values": {"filled_shells": {"La 5d": {"electrons_per_atom": 2.3, "centre_eV": -3.31, "lower_mark_eV": null, "upper_mark_eV": -0.5}, "La 4f": {"electrons_per_atom": 0.2, "centre_eV": -2.06, "lower_mark_eV": -5.6, "upper_mark_eV": -0.3}, "Ni 3d": {"electrons_per_atom": 8.9, "centre_eV": -2.1, "lower_mark_eV": -4.0, "upper_mark_eV": -0.8}, "As 4s": {"electrons_per_atom": 1.5, "centre_eV": -11.7, "lower_mark_eV": -12.6, "upper_mark_eV": -7.6}, "As 4p": {"electrons_per_atom": 3.7, "centre_eV": -4.05, "lower_mark_eV": -6.0, "upper_mark_eV": -1.2}, "P 3p": {"electrons_per_atom": 3.6, "centre_eV": -4.24, "lower_mark_eV": -6.9, "upper_mark_eV": -1.3}}, "states_at_the_fermi_level_per_eV_per_atom": 0.4, "mean_states_per_eV_per_atom_in_ranges_from_the_fermi_level": {"−1.5 to 0 eV": 0.81, "−0.3 to 0 eV": 0.53, "0 to 0.3 eV": 0.37, "0 to 1.5 eV": 0.33}, "shares_at_the_fermi_level_percent": {"Ni 3d": 52, "As 4p": 20, "La 5d": 13, "P 3p": 5, "La 4f": 4, "As 4s": 2, "the rest": 5}, "states_at_the_fermi_level_per_eV_per_atom_of_its_element": {"La 5d": 0.27, "La 4f": 0.073, "Ni 3d": 0.52, "As 4s": 0.02, "As 4p": 0.26, "P 3p": 0.19}}, "structure": {"cell": {"a": 4.214, "c": 9.377}, "sites": [["La", "2g", 0, 0.5, 0.2516], ["Ni", "1a", 0, 0, 0], ["Ni", "1b", 0.5, 0.5, 0], ["Ni", "2g", 0, 0.5, 0.6078], ["As", "1c", 0.5, 0.5, 0.5], ["As", "2g", 0, 0.5, 0.8708], ["P", "1d", 0, 0, 0.5]], "relaxed_in": "r²SCAN", "starting_structure": "a calculated one from the Alexandria database"}, "ground_state": {"method": "r²SCAN", "program": "our DFT code", "energy_above_hull_meV_per_atom": 31, "magnetic_order": "none"}, "notes_on_the_results": {"notes": ["Part of La 5d lies far down, among the s bands, which pull its lower mark down to −9.9 eV, so that isn't given as a value.", "Within 1.5 eV of the Fermi level the density of states, per eV and atom and averaged over about 0.1 eV, is highest (2.08) at the lower end of that range. Within 1.5 eV of the Fermi level it is lowest (0.23) at +1.10 eV."]}, "run_times": {"this_property": ["Our DFT code, r²SCAN single point with density of states (10 atoms, 324 k-points, 1,792-point k-mesh for the density of states): 38 s on 16 vCPUs (AMD EPYC)."]}}